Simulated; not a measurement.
{"formula": "CrRu3", "space_group": "Imm2", "property": "plasma frequency and Fermi velocity", "method": {"name": "r²SCAN", "program": "The DFT code and BoltzTraP2 26.3.1", "known_error": "In our tests on 28 metals, its plasma frequencies missed the measured ones by 13% in the median and were mostly too high, most of all in the magnets Fe and FeSn, at 1.7 and 2.6 times the measured."}, "notes": ["BoltzTraP2 interpolated the bands from 4048 irreducible k-points. The sums over the Fermi surface are at 300 K, without spin–orbit coupling. The plasma frequency is Drude's, unscreened. All electrons are taken to have one mean free path λ, which isn't calculated. Correlations that make electrons heavier are left out.", "These are the figures of the magnetic order that is given, and can change much with that order.", "The remaining notes are on the crystal's structure and ground state.", "r²SCAN puts the magnetic metals Cr, Fe and Co too low in energy beside many of their compounds, so one that has been made can seem unstable, most of all where that element is among its competing phases.", "r²SCAN can give a metal moments that are too large, or that the real one lacks, and can choose the wrong order."], "caution": "The crystal's structure or ground state is in some doubt; see the notes after the results.", "values": {"plasma_frequency_eV": 4.91, "rms_fermi_velocity_1e5_m_per_s": 3.96, "resistivity_times_mean_free_path_1e-16_ohm_m2": 9.03, "lowest_plasma_frequency_eV": 3.52, "highest_plasma_frequency_eV": 5.56, "resistivity_times_mean_free_path_along_best_axis_1e-16_ohm_m2": 7.42, "resistivity_times_mean_free_path_along_worst_axis_1e-16_ohm_m2": 15.5}, "structure": {"cell": {"a": 2.692, "b": 8.535, "c": 4.657}, "sites": [["Cr", "2a", 0, 0, 0], ["Ru", "2b", 0, 0.5, 0.0025], ["Ru", "4d", 0, 0.2486, 0.6722]], "relaxed_in": "r²SCAN", "starting_structure": "a calculated one from the Alexandria database"}, "ground_state": {"method": "r²SCAN", "program": "dft", "energy_above_hull_meV_per_atom": 39, "magnetic_order": "antiferromagnetic"}, "notes_on_the_results": {"notes": ["The plasma frequency is 5.56 eV along a, 5.38 along c and 3.52 along b, with a root mean square of 4.91. On their own k-mesh, these sums have 0.79 states per eV and atom at the Fermi level.", "The resistivity times λ is 7.42 × 10⁻¹⁶ Ω m² along c, 7.52 along a and 15.5 along b, with a harmonic mean of 9.03.", "The remaining notes are on the crystal's structure and ground state.", "In its magnetic order, a distortion strains the crystal by up to 0.4% and shifts atoms by up to 0.04 Å, which is averaged out in the structure that is given."]}, "run_times": {"this_property": ["r²SCAN single point with band energies, 15 runs (8 atoms, 900 k-points, spin-polarised): from 34 s to 2.6 min (both of those: bands at 320 k-points) on 16 vCPUs, summing to 16 min.", "BoltzTraP2, band interpolation and Boltzmann transport, 3 runs (8 atoms, 18 bands): from 9 s (205 irreducible k-points) to 18 s (1,459 irreducible k-points) on 4 vCPUs (AMD EPYC), summing to 40 s.", "BoltzTraP2, band interpolation and Boltzmann transport (8 atoms, 18 bands, 4,048 irreducible k-points): 1.9 min on 32 vCPUs (AMD EPYC).", "Together these used 5.2 vCPU-hours."]}}